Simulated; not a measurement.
{"formula": "FeH2Br5", "space_group": "P2_1/m", "property": "band gap", "method": {"name": "HSE06, without phonons or spin–orbit coupling", "program": "dft", "known_error": "In our tests on 44 magnetic insulators of 3d metals, HSE06 missed the measured gap, mostly an edge of absorption, by 0.7 eV on average, and was usually too wide."}, "notes": ["Whether the gap is direct is judged in the zone of the magnetic cell, which is twice as large as the crystal's primitive cell and folds its bands.", "Excitations within a partly filled d shell can absorb light far below this gap.", "The remaining notes are on the crystal's structure and ground state.", "r²SCAN+U+rVV10 can choose the wrong magnetic order, or give one to a crystal that really has none."], "caution": "The crystal's structure or ground state is in some doubt; see the notes after the results.", "values": {"band_gap_eV": 2.56, "gap_type": "direct", "least_direct_gap_eV": 2.56, "sizes_of_the_largest_moments_within_atomic_spheres_μB": {"Fe": 3.86, "Br": 0.18}}, "structure": {"cell": {"a": 3.895, "b": 14.394, "c": 8.562, "beta": 103.79}, "sites": [["Fe", "2e", -0.1001, 0.25, 0.2816], ["H", "4f", 0.6014, 0.5904, 0.276], ["Br", "2e", 0.3068, 0.25, 0.1028], ["Br", "4f", 0.2809, 0.5757, 0.1562], ["Br", "4f", -0.0324, 0.1168, 0.4315]], "relaxed_in": "r²SCAN+U+rVV10 (U = 2.5 eV on Fe)", "starting_structure": "a calculated one from the Alexandria database"}, "ground_state": {"method": "r²SCAN+U+rVV10", "program": "dft", "energy_above_hull_meV_per_atom": 71, "band_gap_eV": 1.68, "magnetic_order": "antiferromagnetic"}, "notes_on_the_results": {"notes": ["The remaining notes are on the crystal's structure and ground state.", "The crystal's relaxation moved far from the starting structure."]}, "run_times": {"this_property": ["HSE06 single point with band energies (32 atoms, 6 k-points, bands at 8 k-points, spin-polarised): 56 s on 32 vCPUs (Intel Xeon)."]}}